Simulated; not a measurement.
{"formula": "LaCu2ZnGa", "space_group": "I-4m2", "property": "Bader charges", "method": {"name": "r²SCAN, with Bader's analysis of the density", "program": "our DFT code", "known_error": "In our tests on over 100 crystals, our DFT code's and VASP's mean charges of an element differed by 0.01 e in the median, and by about 0.3 e at most, in perchlorates, where our DFT code's match a calculation with all the electrons."}, "notes": ["A Bader charge is not an oxidation state: in a salt it's usually smaller, and in an alloy it also counts how the atoms share the space.", "Our own script averages the atoms' charges, and gives any maximum of the density on a bond between two like atoms of a non-metal or metalloid to those atoms.", "Electrons between the atoms, as in an electride, count as an atom's unless the density has a maximum there."], "structure": {"cell": {"a": 4.217, "c": 10.258}, "sites": [["La", "2a", 0, 0, 0], ["Cu", "4e", 0, 0, 0.3796], ["Zn", "2c", 0, 0.5, 0.25], ["Ga", "2d", 0, 0.5, 0.75]], "relaxed_in": "r²SCAN", "starting_structure": "a calculated one from the Alexandria database"}, "values": {"mean_charges_e": {"La": 1.54, "Cu": -0.61, "Zn": -0.11, "Ga": -0.22}, "mean_basin_volumes_Å3": {"La": 22.1, "Cu": 17.4, "Zn": 16.3, "Ga": 18.1}}, "ground_state": {"method": "r²SCAN", "program": "our DFT code", "energy_above_hull_meV_per_atom": 61, "magnetic_order": "none"}, "run_times": {"this_property": ["Our DFT code, r²SCAN single point with Bader charges (5 atoms, 972 k-points): 26 s on 4 vCPUs (AMD EPYC)."]}}